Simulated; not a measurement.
{"formula": "C22H20CuN4O6", "space_group": "P-1", "property": "surface energy and band edges", "of": {"face": "(1 -1 0)", "termination": "H (out of C2H), with CN (out of C4N2H2) at 0.82 Å, 2 H at 1.42 Å, C3NH2 (out of C4N2H2) at 1.88 Å, COH at 2.16 Å, 2 C (out of C2H) at 2.65 Å and C3H2 at 2.95 Å beneath it as cut"}, "method": {"name": "r²SCAN+rVV10 on a slab", "program": "dft"}, "notes": ["The cut isn't flat, but goes round some atoms.", "The cut breaks 1.8 N–Cu (2.00 Å) bonds per nm², for the two new faces together.", "The slab is bare and stoichiometric. A learned potential (PET-OMat) chose its cut and starting positions, from which r²SCAN+rVV10 relaxed it, with its middle held.", "The remaining notes are on the crystal's structure and ground state.", "r²SCAN binds monovalent Cu in oxides too weakly against divalent Cu and the metal, by about 0.1 eV for each Cu atom in our test against measurement. So it makes Cu₂O unstable against CuO and Cu, though the real one is stable.", "Without a U, the gap in r²SCAN+rVV10 of a compound with moments on an open d shell can be several times too narrow.", "r²SCAN+rVV10 can choose the wrong magnetic order, or give one to a crystal that really has none."], "caution": "Some of these results are doubtful; see the notes after them.", "values": {"surface_energy_J_per_m2": null, "ionisation_energy_eV": null, "electron_affinity_eV": null}, "structure": {"cell": {"a": 5.247, "b": 9.942, "c": 10.73, "alpha": 66.53, "beta": 75.11, "gamma": 87.49}, "sites": [["N", "2i", 0.1979, 0.8034, 0.5763], ["N", "2i", 0.2176, 0.8346, 0.9821], ["H", "2i", 0.0209, 0.8129, 0.8472], ["H", "2i", 0.2034, 0.5802, 0.854], ["H", "2i", 0.2413, 0.5445, 0.3441], ["H", "2i", 0.2474, 0.0983, 0.3129], ["H", "2i", 0.3005, 0.4594, 0.5147], ["H", "2i", 0.3402, 0.3821, 0.8762], ["H", "2i", 0.4466, 0.8416, 0.1111], ["H", "2i", 0.502, 0.0271, 0.3979], ["H", "2i", 0.4922, 0.4186, 0.3749], ["H", "2i", 0.4732, 0.9862, 0.2555], ["Cu", "1a", 0, 0, 0], ["C", "2i", -0.0017, 0.7968, 0.4149], ["C", "2i", 0.0668, 0.165, 0.7203], ["C", "2i", 0.1016, 0.3213, 0.4613], ["C", "2i", 0.1576, 0.7625, 0.9101], ["C", "2i", 0.1872, 0.8704, 0.4453], ["C", "2i", 0.2645, 0.6319, 0.9142], ["C", "2i", 0.2943, 0.4442, 0.4206], ["C", "2i", 0.3635, 0.0032, 0.3484], ["C", "2i", 0.3989, 0.7812, 0.0546], ["C", "2i", 0.4451, 0.5711, 0.9942], ["C", "2i", 0.483, 0.3477, 0.938], ["O", "2i", 0.0114, 0.6801, 0.6368], ["O", "2i", 0.0573, 0.9551, 0.1808], ["O", "2i", 0.2238, 0.2426, 0.7363]], "relaxed_in": "r²SCAN+rVV10", "starting_structure": "a measured one from the Crystallography Open Database", "slab": {"atoms": 265, "thickness_A": 22.8, "surface_cell": {"a": 10.73, "b": 11.44, "gamma": 117.6}}}, "ground_state": {"method": "r²SCAN+rVV10", "program": "dft", "energy_above_hull_meV_per_atom": 260, "magnetic_order": "ferromagnetic", "kind_of_order_is_decided_in_this_method": false}, "notes_on_the_results": {"notes": ["Those differ slightly, which adds to the error of any difference between the runs, and can by itself fail a check.", "More than 3.5 Å below the face, neighbouring atoms move 0.7 Å against each other as the slab relaxes, so it may no longer be a piece of this crystal. So its figures are unreliable, and none is given as a value.", "The remaining notes are on the crystal's structure and ground state.", "Its volume ends 5% smaller and its cell's a ends 9% shorter than in the measured structure from which it began. The calculation leaves out thermal and zero-point expansion.", "The magnetic order is undecided, since the lowest states are too close to rank with confidence."], "on_the_method": {"known_error": "None applies, since it gives no value."}}, "run_times": {"this_property": ["The learned potential PET-OMat, first guess at the structure, which DFT may not use (53 atoms): 36 s on 4 vCPUs (AMD EPYC).", "The learned potential PET-OMat, screening and relaxations of candidate slabs, 6 runs: from 8 s (at most 96 atoms) to 25 min (at most 200 atoms, 13 faces) on 16 vCPUs (AMD EPYC), summing to 44 min.", "r²SCAN+rVV10 relaxation in a fixed cell, 4 runs (spin-polarised, cell with vacuum): from 2.8 min (106 atoms, 8 k-points, 18 steps) to 13 min (265 atoms, 4 k-points, 20 steps) on 16 vCPUs (AMD EPYC), summing to 27 min.", "r²SCAN+rVV10 single point, 9 runs (spin-polarised): from 18 s (53 atoms, 24 k-points) to 2.5 min (265 atoms, 4 k-points, cell with vacuum) on 16 vCPUs (AMD EPYC), summing to 10 min.", "r²SCAN+rVV10 single point with band energies, 3 runs (spin-polarised): from 14 s (53 atoms, 16 k-points, bands at 1 k-point) to 5.0 min (265 atoms, 4 k-points, bands at 14 k-points, cell with vacuum) on 16 vCPUs (AMD EPYC), summing to 8.2 min.", "HSE06 single point with band energies (53 atoms, 16 k-points, bands at 1 k-point, spin-polarised): 57 s on 16 vCPUs (AMD EPYC).", "HSE06 single point, 2 runs (spin-polarised, cell with vacuum): 4.1 min (106 atoms, 6 k-points) and 11 min (159 atoms, 4 k-points) on 16 vCPUs (AMD EPYC).", "r²SCAN+rVV10 relaxation in a fixed cell (159 atoms, 4 k-points, spin-polarised, cell with vacuum, 24 steps): 77 min on 16 vCPUs (AMD EPYC).", "r²SCAN+rVV10 relaxation in a fixed cell (265 atoms, 6 k-points, spin-polarised, cell with vacuum, 32 steps): 2.8 h on 32 vCPUs (AMD EPYC).", "r²SCAN+rVV10 single point (159 atoms, 9 k-points, spin-polarised, cell with vacuum): 11 min on 16 vCPUs (AMD EPYC).", "r²SCAN+rVV10 single point (265 atoms, 9 k-points, spin-polarised, cell with vacuum): 12 min on 32 vCPUs (AMD EPYC).", "r²SCAN+rVV10 single point with band energies (265 atoms, 9 k-points, bands at 14 k-points, spin-polarised, cell with vacuum): 22 min on 32 vCPUs (AMD EPYC).", "Together these used 159 vCPU-hours.", "These runs were for 3 cuts of its faces together."]}}